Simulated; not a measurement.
{"formula": "Zr3AsN", "space_group": "Cmcm", "property": "relaxed structure and formation energy", "method": {"name": "r²SCAN", "program": "dft", "known_error": "On compounds other than oxides and halides in our tests, it missed measured formation enthalpies by 0.06 eV per atom and volumes by 1.6% on average. Its competing phases and elements may have used any of our builds. Put on one zero, their energies agreed within 0.13 meV per atom in nine of ten, but about one magnetic run in fifty ended in another state."}, "notes": ["A learned potential took the relaxation's first steps, and DFT finished it. No distortion of lower symmetry was looked for, except any that an order of spins or orbitals brings, so the crystal may be unstable against one.", "The hull is built from a list of measured and predicted phases of these elements, in the same method. Most of those were relaxed by a learned potential and then loosely by DFT, which in a few left the potential's cell as it was.", "In our tests the cohesive energies of 22 transition metals missed by 0.4 eV per atom on average, and a compound carries its elements' errors in proportion.", "The states at the Fermi level are averaged over about 0.1 eV.", "A label such as Zr1 counts that element's sites, in the structure's order.", "The formation energy is relative to ω-Zr (lower in r²SCAN than its usual form), black As (not its usual form) and N₂ molecules.", "Our list of phases has no other structure of this formula, so none was compared."], "structure": {"cell": {"a": 3.5, "b": 11.176, "c": 8.537}, "sites": [["Zr", "4c", 0, 0.0588, 0.25], ["Zr", "8f", 0, 0.3683, 0.0543], ["As", "4c", 0, 0.7457, 0.25], ["N", "4a", 0, 0, 0]], "relaxed_in": "r²SCAN", "before_relaxation": {"source": "a calculated one from the Alexandria database", "space_group": "Cmcm", "cell": {"a": 3.512, "b": 11.229, "c": 8.592}, "sites": [["Zr", "4c", 0, 0.0585, 0.25], ["Zr", "8f", 0, 0.3688, 0.0546], ["As", "4c", 0, 0.7457, 0.25], ["N", "4a", 0, 0, 0]]}}, "values": {"formation_energy_eV_per_atom": -1.454, "energy_above_hull_meV_per_atom": 0, "cohesive_energy_eV_per_atom": 6.4, "band_gap_eV": 0.0, "states_at_fermi_level_per_eV_per_atom": 0.31, "unenhanced_sommerfeld_coefficient_mJ_per_K2_per_mol_of_atoms": 0.73, "density_g_per_cm3": 7.21, "volume_Å3_per_atom": 16.7, "magnetic_order": "none", "dimensions_of_bonding": 3, "is_polar": false, "nearest_neighbours_Å": {"Zr–N": 2.23, "Zr–As": 2.73}, "neighbours": {"Zr1": "2 N at 2.23 Å (146° apart), 2 As at 2.73 Å and 10 Zr (4 at 3.22, 4 at 3.24 and 2 at 3.50 Å) [1 more As at 3.50 Å]", "Zr2": "2 N at 2.33 Å (97° apart), 3 As (2 at 2.78 and 1 at 2.89 Å) and 10 Zr at 3.09 to 3.50 Å", "As": "8 Zr (2 at 2.73, 4 at 2.78 and 2 at 2.89 Å)", "N": "6 Zr (2 at 2.23 and 4 at 2.33 Å)"}, "lowest_mixture_of_other_formulas": [{"formula": "Zr7As4", "space_group": "C2/m", "share_of_atoms": 0.55, "formation_energy_eV_per_atom": -1.126, "structure_is_from": "the Materials Project"}, {"formula": "ZrN", "space_group": "P6_3/mmc", "share_of_atoms": 0.3, "formation_energy_eV_per_atom": -1.953, "structure_is_from": "our own calculations"}, {"formula": "Zr2N", "space_group": "P4_2/mnm", "share_of_atoms": 0.15, "formation_energy_eV_per_atom": -1.38, "structure_is_from": "the Materials Project"}], "energy_above_that_mixture_meV_per_atom": -41}, "notes_on_the_results": {"notes": ["Through its 2 As and 2 N, Zr1 shares edges with 6 Zr, and corners with 12 Zr (Zr–N/As–Zr 80 to 180°). Through its 3 As and 2 N, Zr2 shares edges with 9 Zr, and corners with 13 Zr (Zr–N/As–Zr 90 to 180°).", "The ZrN in the mixture lies 16 meV per atom below a measured form, which is in space group Fm-3m (COD 1538058).", "The relaxed crystal is itself among the listed phases, one from Alexandria.", "No lower state came from starting with parallel spins."]}, "run_times": {"relaxation_and_ground_state": ["The learned potential PET-MAD, first guess at the structure, which DFT may not use (10 atoms): 11 s on 4 vCPUs (AMD EPYC).", "r²SCAN single point, 5 runs (10 atoms): from 9 s (192 k-points, light settings) to 22 s (192 k-points, spin-polarised, light settings) on 4 vCPUs (AMD EPYC), summing to 82 s.", "r²SCAN relaxation (10 atoms, 288 k-points, 5 steps): 12 s on 16 vCPUs (AMD EPYC).", "r²SCAN single point with band energies (10 atoms, 288 k-points, bands at 238 k-points): 14 s on 16 vCPUs (AMD EPYC).", "Together these used 13 vCPU-minutes."]}}